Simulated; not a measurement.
{"material": "Ca(001) on LiF(001) (rock salt structure)", "family": "metal films on oxides and halides", "design": {"metal": "Ca(001)", "substrate": "LiF(001)"}, "interface": "Ca(001) on LiF(001) (rock salt structure)", "metal_structure": "fcc", "model": "A clean film on a clean face, at 0 K. It is strained to a common cell with at least six of its atoms to a layer, and never to a smaller one or a multiple of that, even where the two lattices match, so it usually meets the face at many different sites. The work of adhesion is the work to part them, or twice the metal's surface energy if that is less. The contact angle follows from it by the Young–Dupré equation.", "method": "r²SCAN+rVV10 with PAW at 450 eV, in the DFT code. The learned potential PET-MAD searched for the face's reconstruction and the film's placing, and DFT relaxed the lowest that it found, with the ceramic's lower half held and the film's outer layers rigid. There is no dipole correction. Each material's crystal and surface energy, and an insulator's band edges, were calculated once beforehand, and aren't among this design's timed runs.", "check_against_measurements": {"summary": "The work of adhesion was compared with published wetting, mostly read at second hand (Harding 1970, Ogino 1973, Li 1992, Gladkikh 2015, and others). Nearly all is of liquid drops, whose works were divided by 0.78, the median ratio of the liquids' measured tensions to the calculated surface energies. On 46 pairs, changes were 0.73 J/m² off, against 0.84 for predicting none, but changes of substrate alone were no better than predicting none, and Fe, Co and Ni on silica came out about 1 J/m² too low. So the least change is supported only for a change of metal. A single contact angle, fitted to all pairs, does better, at 0.60. Pairs that reacted in the laboratory were left out, though some are allowed here, such as Ti on MgO. The angle was not scored, and the height and the barrier are unchecked. Three pairs that were found later, on Y₂O₃ and BaTiO₃, were missed by 0.4 to 0.6 J/m², and leave those figures nearly as they are. Only 16 of the listed crystals were compared, so the rest are unchecked, as are films of Sb, Bi and compounds.", "properties": {"work of adhesion": {"bar": "missed, with an error in a change of 0.73 J/m² where at most 0.45 was allowed, and 73% of signs right where 80% were needed", "least_change_taken_as_resolved": "0.8 J/m²"}}, "failed": {"a work of adhesion's change between two substrates": "an error in a change of 0.68 J/m², against a bar of 0.45 and 0.60 for predicting no change"}}, "work_of_adhesion_J_per_m2": 0.15, "work_to_part_J_per_m2": 0.15, "work_to_part_before_sides_relax_J_per_m2": 0.33, "work_to_part_by_PET_MAD_J_per_m2": 0.43, "given_back_as_sides_relax_J_per_m2": {"film": 0.04, "ceramic": 0.14}, "contact_angle_degrees": 136, "metal_surface_energy_J_per_m2": 0.55, "ceramic_surface_energy_mean_of_both_faces_J_per_m2": 0.54, "first_layer_above_highest_ceramic_atom_angstrom": 2.63, "first_layer_to_nearest_ceramic_atom": {"Ca–F": {"least_angstrom": 2.59, "mean_angstrom": 2.93, "film_atoms": 8, "film_atoms_near_the_least": 6, "near_means_within_angstrom": 0.35}, "Ca–Li": {"least_angstrom": 3.25, "mean_angstrom": 3.31, "film_atoms": 8, "film_atoms_near_the_least": 8, "near_means_within_angstrom": 0.35}}, "in_the_top_angstrom_of_a_cell_of_the_bare_face": "1 F and 1 Li", "area_angstrom2": 118.4, "film_principal_strains": [0.0264, -0.0631], "angle_as_laid_between_film_shortest_in_plane_bond_and_face_shortest_repeat_degrees": 21.8, "k_mesh": [3, 2, 1], "electron_barrier_with_HSE06_edges_eV": 3.71, "ceramic_HSE06_gap_on_its_mesh_eV": 11.8, "barrier_range_over_the_middle_atoms_eV": 0.38, "barrier_definition": "The bulk's HSE06 conduction edge, lined up on the electrostatic potential at the slab's middle atoms, less the slab's r²SCAN+rVV10 Fermi level. The range is the span of those atoms' line-ups. That span is between single sites of a thin, relaxed slab, and isn't the mean's error. In 173 test designs the innermost atoms alone moved the mean by at most about 0.25 eV.", "bulk_HSE06_and_r2SCAN_edges_seconds_on_16_CPUs": 9, "structure_relaxed_by_PET_MAD": {"cell_angstrom": [[-8.428, 0.0, 0.0], [-2.81, -14.048, 0.0], [0.0, 0.0, 30.474]], "elements": ["F", "F", "F", "F", "F", "F", "F", "F", "F", "F", "F", "F", "F", "F", "F", "Li", "Li", "Li", "Li", "Li", "Li", "Li", "Li", "Li", "Li", "Li", "Li", "Li", "Li", "Li", "F", "F", "F", "F", "F", "F", "F", "F", "F", "F", "F", "F", "F", "F", "F", "Li", "Li", "Li", "Li", "Li", "Li", "Li", "Li", "Li", "Li", "Li", "Li", "Li", "Li", "Li", "F", "F", "F", "F", "F", "F", "F", "F", "F", "F", "F", "F", "F", "F", "F", "Li", "Li", "Li", "Li", "Li", "Li", "Li", "Li", "Li", "Li", "Li", "Li", "Li", "Li", "Li", "F", "F", "F", "F", "F", "F", "F", "F", "F", "F", "F", "F", "F", "F", "F", "Li", "Li", "Li", "Li", "Li", "Li", "Li", "Li", "Li", "Li", "Li", "Li", "Li", "Li", "Li", "F", "F", "F", "F", "F", "F", "F", "F", "F", "F", "F", "F", "F", "F", "F", "Li", "Li", "Li", "Li", "Li", "Li", "Li", "Li", "Li", "Li", "Li", "Li", "Li", "Li", "Li", "Ca", "Ca", "Ca", "Ca", "Ca", "Ca", "Ca", "Ca", "Ca", "Ca", "Ca", "Ca", "Ca", "Ca", "Ca", "Ca", "Ca", "Ca", "Ca", "Ca", "Ca", "Ca", "Ca", "Ca", "Ca", "Ca", "Ca", "Ca", "Ca", "Ca", "Ca", "Ca"], "positions_angstrom": [[-7.024, -9.831, 5.5], [-7.024, -7.022, 5.5], [-7.024, -4.212, 5.5], [-7.024, -1.403, 5.5], [-4.215, -9.831, 5.5], [-4.215, -7.022, 5.5], [-4.215, -4.212, 5.5], [-4.215, -1.403, 5.5], [-7.024, -12.641, 5.5], [-9.834, -9.831, 5.5], [-1.405, -7.022, 5.5], [-1.405, -4.212, 5.5], [-1.405, -1.403, 5.5], [-4.215, -12.641, 5.5], [-9.834, -12.641, 5.5], [-8.428, -11.235, 5.559], [-8.428, -8.426, 5.559], [-8.428, -5.616, 5.559], [-8.428, -2.807, 5.559], [-5.619, -11.235, 5.559], [-5.619, -8.426, 5.559], [-5.619, -5.616, 5.559], [-5.619, -2.807, 5.559], [-8.428, -14.045, 5.559], [-2.809, -11.235, 5.559], [-2.809, -8.426, 5.559], [-2.809, -5.616, 5.559], [-2.809, -2.807, 5.559], [-5.619, -14.045, 5.559], [-2.809, -14.045, 5.559], [-8.428, -11.236, 7.512], [-8.428, -8.426, 7.512], [-8.428, -5.617, 7.512], [-8.428, -2.808, 7.512], [-5.619, -11.236, 7.512], [-5.619, -8.426, 7.512], [-5.619, -5.617, 7.512], [-5.619, -2.808, 7.512], [-8.428, -14.046, 7.512], [-2.809, -11.236, 7.512], [-2.809, -8.426, 7.512], [-2.809, -5.617, 7.512], [-2.809, -2.808, 7.512], [-5.619, -14.046, 7.512], [-2.809, -14.046, 7.512], [-7.023, -9.831, 7.5], [-7.023, -7.022, 7.5], [-7.023, -4.212, 7.5], [-7.023, -1.403, 7.5], [-4.214, -9.831, 7.5], [-4.214, -7.022, 7.5], [-4.214, -4.212, 7.5], [-4.214, -1.403, 7.5], [-7.023, -12.641, 7.5], [-9.833, -9.831, 7.5], [-9.833, -7.022, 7.5], [-1.404, -4.212, 7.5], [-1.404, -1.403, 7.5], [-4.214, -12.641, 7.5], [-9.833, -12.641, 7.5], [-7.024, -9.833, 9.497], [-7.024, -7.024, 9.497], [-7.024, -4.214, 9.497], [-7.024, -1.405, 9.497], [-4.214, -9.833, 9.497], [-4.214, -7.024, 9.497], [-4.214, -4.214, 9.497], [-4.214, -1.405, 9.497], [-7.024, -12.643, 9.497], [-9.833, -9.833, 9.497], [-1.405, -7.024, 9.497], [-1.405, -4.214, 9.497], [-1.405, -1.405, 9.497], [-4.214, -12.643, 9.497], [-9.833, -12.643, 9.497], [-8.428, -11.238, 9.497], [-8.428, -8.428, 9.497], [-8.428, -5.619, 9.497], [-8.428, -2.81, 9.497], [-5.619, -11.238, 9.497], [-5.619, -8.428, 9.497], [-5.619, -5.619, 9.497], [-5.619, -2.81, 9.497], [-5.619, 0.0, 9.497], [-2.81, -11.238, 9.497], [-2.81, -8.428, 9.497], [-2.81, -5.619, 9.497], [-2.81, -2.81, 9.497], [-2.81, 0.0, 9.497], [0.0, 0.0, 9.497], [-8.452, -11.187, 11.63], [-8.405, -8.482, 11.635], [-8.411, -5.635, 11.507], [-8.45, -2.784, 11.546], [-5.642, -11.229, 11.591], [-5.602, -8.411, 11.586], [-5.545, -5.618, 11.64], [-5.596, -2.832, 11.546], [-5.637, 0.017, 11.507], [-2.824, -11.254, 11.585], [-2.787, -8.436, 11.586], [-2.841, -5.628, 11.614], [-2.808, -2.809, 11.603], [-2.779, 0.011, 11.612], [-0.074, -0.0, 11.641], [-7.027, -9.82, 11.366], [-6.993, -7.01, 11.468], [-7.009, -4.214, 11.439], [-7.04, -1.399, 11.438], [-4.214, -9.831, 11.474], [-4.192, -7.01, 11.357], [-4.208, -4.21, 11.359], [-4.214, -1.401, 11.449], [-7.049, -12.622, 11.459], [-9.827, -9.84, 11.358], [-1.381, -7.038, 11.465], [-1.404, -4.212, 11.452], [-1.409, -1.404, 11.359], [-4.236, -12.651, 11.362], [-9.865, -12.652, 11.464], [-6.933, -9.674, 14.084], [-6.961, -6.977, 13.579], [-7.04, -4.211, 13.532], [-7.006, -1.399, 13.533], [-4.21, -9.832, 13.501], [-4.027, -7.046, 14.079], [-4.296, -4.064, 14.1], [-4.22, -1.368, 13.522], [-7.091, -12.599, 13.55], [-9.908, -9.98, 14.084], [-1.343, -7.063, 13.547], [-1.398, -4.246, 13.526], [-1.317, -1.558, 14.108], [-4.403, -12.63, 14.071], [-9.9, -12.678, 13.584], [-8.51, -11.33, 13.554], [-8.35, -8.335, 13.569], [-8.405, -5.608, 13.359], [-8.387, -2.866, 13.422], [-5.67, -11.162, 13.496], [-5.526, -8.374, 13.48], [-5.658, -5.548, 13.596], [-5.654, -2.74, 13.422], [-5.639, -0.005, 13.358], [-2.896, -11.28, 13.481], [-2.755, -8.485, 13.49], [-2.662, -5.653, 13.518], [-2.804, -2.803, 13.516], [-2.956, 0.05, 13.512], [0.035, -0.058, 13.608], [-15.807, -17.673, 16.435], [-12.278, -16.051, 16.438], [-17.264, -14.084, 16.727], [-17.934, -23.26, 16.447], [-14.729, -21.155, 16.448], [-19.253, -19.646, 16.731], [-16.167, -26.62, 16.445], [-21.383, -24.511, 16.446], [-18.257, -16.868, 19.303], [-14.707, -15.107, 19.284], [-11.225, -13.335, 19.372], [-20.41, -22.146, 19.302], [-16.864, -20.402, 19.371], [-13.384, -18.626, 19.284], [-18.917, -25.633, 19.302], [-15.448, -23.892, 19.266], [-15.8, -17.745, 22.2], [-12.288, -15.989, 22.2], [-17.205, -14.233, 22.2], [-17.907, -23.013, 22.2], [-14.395, -21.257, 22.2], [-19.312, -19.501, 22.2], [-16.502, -26.525, 22.2], [-21.419, -24.769, 22.2], [-18.258, -16.867, 24.974], [-14.746, -15.111, 24.974], [-11.234, -13.355, 24.974], [-20.365, -22.135, 24.974], [-16.854, -20.379, 24.974], [-13.342, -18.623, 24.974], [-18.961, -25.647, 24.974], [-15.449, -23.891, 24.974]]}, "structure_relaxed_by_DFT": {"cell_angstrom": [[-8.428, 0.0, 0.0], [-2.81, -14.048, 0.0], [0.0, 0.0, 30.474]], "elements": ["F", "F", "F", "F", "F", "F", "F", "F", "F", "F", "F", "F", "F", "F", "F", "Li", "Li", "Li", "Li", "Li", "Li", "Li", "Li", "Li", "Li", "Li", "Li", "Li", "Li", "Li", "F", "F", "F", "F", "F", "F", "F", "F", "F", "F", "F", "F", "F", "F", "F", "Li", "Li", "Li", "Li", "Li", "Li", "Li", "Li", "Li", "Li", "Li", "Li", "Li", "Li", "Li", "F", "F", "F", "F", "F", "F", "F", "F", "F", "F", "F", "F", "F", "F", "F", "Li", "Li", "Li", "Li", "Li", "Li", "Li", "Li", "Li", "Li", "Li", "Li", "Li", "Li", "Li", "F", "F", "F", "F", "F", "F", "F", "F", "F", "F", "F", "F", "F", "F", "F", "Li", "Li", "Li", "Li", "Li", "Li", "Li", "Li", "Li", "Li", "Li", "Li", "Li", "Li", "Li", "F", "F", "F", "F", "F", "F", "F", "F", "F", "F", "F", "F", "F", "F", "F", "Li", "Li", "Li", "Li", "Li", "Li", "Li", "Li", "Li", "Li", "Li", "Li", "Li", "Li", "Li", "Ca", "Ca", "Ca", "Ca", "Ca", "Ca", "Ca", "Ca", "Ca", "Ca", "Ca", "Ca", "Ca", "Ca", "Ca", "Ca", "Ca", "Ca", "Ca", "Ca", "Ca", "Ca", "Ca", "Ca", "Ca", "Ca", "Ca", "Ca", "Ca", "Ca", "Ca", "Ca"], "positions_angstrom": [[-7.024, -9.831, 5.5], [-7.024, -7.022, 5.5], [-7.024, -4.212, 5.5], [-7.024, -1.403, 5.5], [-4.215, -9.831, 5.5], [-4.215, -7.022, 5.5], [-4.215, -4.212, 5.5], [-4.215, -1.403, 5.5], [-7.024, -12.641, 5.5], [-9.834, -9.831, 5.5], [-1.405, -7.022, 5.5], [-1.405, -4.212, 5.5], [-1.405, -1.403, 5.5], [-4.215, -12.641, 5.5], [-9.834, -12.641, 5.5], [-8.428, -11.235, 5.559], [-8.428, -8.426, 5.559], [-8.428, -5.616, 5.559], [-8.428, -2.807, 5.559], [-5.619, -11.235, 5.559], [-5.619, -8.426, 5.559], [-5.619, -5.616, 5.559], [-5.619, -2.807, 5.559], [-8.428, -14.045, 5.559], [-2.809, -11.235, 5.559], [-2.809, -8.426, 5.559], [-2.809, -5.616, 5.559], [-2.809, -2.807, 5.559], [-5.619, -14.045, 5.559], [-2.809, -14.045, 5.559], [-8.428, -11.236, 7.512], [-8.428, -8.426, 7.512], [-8.428, -5.617, 7.512], [-8.428, -2.808, 7.512], [-5.619, -11.236, 7.512], [-5.619, -8.426, 7.512], [-5.619, -5.617, 7.512], [-5.619, -2.808, 7.512], [-8.428, -14.046, 7.512], [-2.809, -11.236, 7.512], [-2.809, -8.426, 7.512], [-2.809, -5.617, 7.512], [-2.809, -2.808, 7.512], [-5.619, -14.046, 7.512], [-2.809, -14.046, 7.512], [-7.023, -9.831, 7.5], [-7.023, -7.022, 7.5], [-7.023, -4.212, 7.5], [-7.023, -1.403, 7.5], [-4.214, -9.831, 7.5], [-4.214, -7.022, 7.5], [-4.214, -4.212, 7.5], [-4.214, -1.403, 7.5], [-7.023, -12.641, 7.5], [-9.833, -9.831, 7.5], [-9.833, -7.022, 7.5], [-1.404, -4.212, 7.5], [-1.404, -1.403, 7.5], [-4.214, -12.641, 7.5], [-9.833, -12.641, 7.5], [-7.024, -9.833, 9.497], [-7.024, -7.024, 9.497], [-7.024, -4.214, 9.497], [-7.024, -1.405, 9.497], [-4.214, -9.833, 9.497], [-4.214, -7.024, 9.497], [-4.214, -4.214, 9.497], [-4.214, -1.405, 9.497], [-7.024, -12.643, 9.497], [-9.833, -9.833, 9.497], [-1.405, -7.024, 9.497], [-1.405, -4.214, 9.497], [-1.405, -1.405, 9.497], [-4.214, -12.643, 9.497], [-9.833, -12.643, 9.497], [-8.428, -11.238, 9.497], [-8.428, -8.428, 9.497], [-8.428, -5.619, 9.497], [-8.428, -2.81, 9.497], [-5.619, -11.238, 9.497], [-5.619, -8.428, 9.497], [-5.619, -5.619, 9.497], [-5.619, -2.81, 9.497], [-5.619, 0.0, 9.497], [-2.81, -11.238, 9.497], [-2.81, -8.428, 9.497], [-2.81, -5.619, 9.497], [-2.81, -2.81, 9.497], [-2.81, 0.0, 9.497], [0.0, 0.0, 9.497], [-8.424, -11.195, 11.529], [-8.432, -8.469, 11.525], [-8.424, -5.628, 11.436], [-8.442, -2.784, 11.464], [-5.629, -11.231, 11.493], [-5.609, -8.418, 11.499], [-5.568, -5.624, 11.52], [-5.604, -2.83, 11.466], [-5.621, 0.007, 11.434], [-2.819, -11.248, 11.499], [-2.798, -8.437, 11.497], [-2.846, -5.608, 11.514], [-2.811, -2.807, 11.503], [-2.774, -0.013, 11.513], [-0.05, 0.005, 11.52], [-7.035, -9.816, 11.473], [-7.016, -7.02, 11.511], [-7.004, -4.229, 11.473], [-7.043, -1.389, 11.467], [-4.214, -9.834, 11.46], [-4.199, -7.006, 11.471], [-4.222, -4.214, 11.452], [-4.214, -1.41, 11.461], [-7.03, -12.637, 11.486], [-9.821, -9.849, 11.47], [-1.398, -7.029, 11.484], [-1.405, -4.209, 11.474], [-1.397, -1.406, 11.45], [-4.229, -12.661, 11.473], [-9.84, -12.645, 11.515], [-6.996, -9.757, 13.797], [-7.009, -7.013, 13.43], [-7.026, -4.225, 13.397], [-7.019, -1.388, 13.411], [-4.218, -9.835, 13.389], [-4.112, -7.022, 13.775], [-4.262, -4.139, 13.85], [-4.226, -1.411, 13.402], [-7.028, -12.643, 13.414], [-9.876, -9.919, 13.809], [-1.397, -7.024, 13.419], [-1.393, -4.205, 13.378], [-1.353, -1.489, 13.856], [-4.309, -12.656, 13.764], [-9.841, -12.653, 13.428], [-8.4, -11.301, 13.609], [-8.449, -8.355, 13.608], [-8.435, -5.611, 13.365], [-8.368, -2.86, 13.425], [-5.64, -11.197, 13.468], [-5.561, -8.391, 13.47], [-5.666, -5.618, 13.637], [-5.678, -2.755, 13.429], [-5.611, -0.006, 13.361], [-2.866, -11.276, 13.47], [-2.787, -8.474, 13.471], [-2.723, -5.58, 13.542], [-2.809, -2.809, 13.507], [-2.897, -0.042, 13.539], [0.044, 0.004, 13.641], [-15.83, -17.697, 16.372], [-12.259, -16.035, 16.372], [-17.225, -14.057, 16.735], [-17.933, -23.301, 16.396], [-14.734, -21.185, 16.407], [-19.291, -19.676, 16.774], [-16.168, -26.598, 16.405], [-21.404, -24.478, 16.401], [-18.257, -16.863, 19.26], [-14.683, -15.102, 19.234], [-11.23, -13.321, 19.318], [-20.417, -22.158, 19.265], [-16.854, -20.411, 19.328], [-13.411, -18.624, 19.24], [-18.915, -25.623, 19.258], [-15.453, -23.891, 19.221], [-15.802, -17.742, 22.089], [-12.29, -15.986, 22.089], [-17.206, -14.23, 22.089], [-17.909, -23.01, 22.089], [-14.397, -21.254, 22.089], [-19.313, -19.498, 22.089], [-16.504, -26.522, 22.089], [-21.42, -24.766, 22.089], [-18.26, -16.864, 24.863], [-14.748, -15.108, 24.863], [-11.236, -13.353, 24.863], [-20.367, -22.132, 24.863], [-16.855, -20.376, 24.863], [-13.343, -18.62, 24.863], [-18.962, -25.644, 24.863], [-15.45, -23.888, 24.863]]}, "notes_on_the_results": {"warnings": ["The ceramic's top, from which the height is taken, is at its highest F, and 0.37 Å above the bare face's. Of the atoms in its outer 1 Å, 6 of 15 F have risen by 0.28 to 0.37 Å, 6 of 15 Li have risen by 0.11 to 0.21 Å and 1 of 15 F has sunk by 0.11 Å. The rest have kept their heights within 0.1 Å."]}, "run_times": ["search of a film's placings with PET-MAD (182 atoms): 350 s on 16 vCPUs (AMD EPYC).", "r²SCAN+rVV10 relaxation of a slab, 5 runs (32 to 182 atoms): 47 to 416 s each on 16 vCPUs (AMD EPYC, Intel Xeon).", "r²SCAN+rVV10 levels of a slab (182 atoms): 124 s on 16 vCPUs (AMD EPYC)."]}